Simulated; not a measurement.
{"material": "perovskite CaTiO₃ with 2 Bi for Ca and 2 Sc for Ti in 8 formula units, with its cations in a quasi-random order, stress-free", "wanted": "its permittivity, soft modes and gap, as a capacitor's dielectric", "series": ["perovskite CaTiO₃ with 2 M for Ca and 2 Sc for Ti in 8 formula units, with its cations in a quasi-random order, stress-free: M changes", "perovskite ATiO₃ with 2 Bi for A and 2 Sc for Ti in 8 formula units, with its cations in a quasi-random order, stress-free: A changes", "perovskite CaTiO₃ with n times 1 Bi for Ca and 1 Sc for Ti, with its cations in a quasi-random order, stress-free: the share changes"], "method": "Plane-wave PAW DFT in VASP 6.6.1 (a patched build, r10 and r13), at 0 K and without spin, in a neutral periodic cell, Ca₆Bi₂Ti₆Sc₂O₂₄. It has a cutoff of 600 eV, mostly the GW potentials, a correction for Pulay stress, and 8 k-points, moved a quarter of a step off Γ. Its cations' order is the one in that cell whose pair correlations are nearest to a random alloy's. The learned potential PET-MAD searched for distortions from 34 shaken starts, and PBEsol relaxed its lowest 3 minima and went on from the lowest. As the cell repeats, its added Bi and Sc atoms form endless rows of sites under 4 Å apart. Each functional relaxed the atoms and the lattice itself, and went on downhill wherever a vibration at Γ was unstable, alone or with a strain, whose stiffness was taken from the learned potential. So only distortions with this cell's period were tried. PBEsol then relaxed the cell again from forms in which some or all of its oppositely polarised chains of octahedra were made parallel. None ended in another form of this phase that was clearly lower. Force constants are by central differences: along all 117 directions in PBEsol, and along the soft and polar ones (21 in r²SCAN+rVV10 and 23 in the LDA) in the others, with PBEsol's between the rest. Optical permittivities and Born charges are by perturbation theory, which VASP doesn't have for meta-GGAs. So each permittivity that is labelled r²SCAN+rVV10 has that functional's structure and forces, but PBEsol's optical part and Born charges on that structure. For fields of 1 MV/cm, the atoms are relaxed at fixed strain under the field's forces on their zero-field Born charges, with the symmetry that the field leaves. Gaps are on a finer mesh through Γ. A hybrid's is for the r²SCAN+rVV10 structure, as PBEsol's gap there plus the hybrid's change from it on a coarse mesh. The dielectric-dependent hybrid is PBE0 with its share of exact exchange set to 1 over PBEsol's mean optical permittivity there.", "definitions": "Permittivities are relative and at fixed strain, for one domain with classical ions at 0 K, and have no part from moving walls, hopping defects or carriers. a, b and c are the conventional axes of the ideal perovskite structure, as this cell deforms them. Where it shears them, values along a, b and c are along the three perpendicular directions that lie nearest to them. A mean is a third of the trace. A numerical range is for every force constant being 0.1 eV/Å² stiffer or softer, and a permittivity is given as over a value where a direction that carries a dipole is too flat to resolve. The permittivity between two fields is the change in electric displacement over the change in field, each applied to the relaxed cell. An axis's soft mode is the lowest transverse vibration that gives at least a tenth of the ions' permittivity along it, or else the one that gives most. Where several give about a tenth, a slight change in the forces can change which that is. A negative frequency is an imaginary one. A polar distortion is one that allows a polarisation which the ions on their ideal sites wouldn't, and may be only a dopant's off-centring. Shifts are from the nearest ideal sites, less the anions' mean shift. Their polarisation has no part from the electrons, and includes that of the atoms that move around a dopant or vacancy, which isn't ferroelectricity. Space groups hold within 0.012 Å, and coordinations are Hoppe's effective ones. A cell's framework is the bonds of the cations on Ti's sites, up to 1.3 times each one's mean length. The cell counts as its phase while it keeps most of the ideal framework's bonds, gains few others, and keeps roughly its shape, so it may be tilted, distorted, or rebuilt around a dopant.", "known_errors": ["Against measurements, where the first method is judged by marks that were set beforehand. In these checks alone, a cell with any polar distortion counts as having a 1/ε of 0, since none of the measured crystals is ferroelectric.", "1/ε of titanates and KTaO₃ at room temperature, in r²SCAN+rVV10, PBEsol and the LDA: 5 values are off by a mean 46%, 61% and 32%, or with signs −43%, −61% and −12% (mark 20%). That misses. Scored again afterwards, with each polar cell's own permittivity: 5 values are off by a mean 36%, 42% and 32%, or with signs −33%, −41% and −12%.", "1/ε of rutile, titanates and BaZrO₃ under 50 K, in r²SCAN+rVV10, PBEsol and the LDA: 6 values are off by a mean 32%, 49% and 31%, or with signs −27%, −49% and −2.7% (mark 20%). That misses.", "1/ε between undoped oxides or their axes, in r²SCAN+rVV10, PBEsol and the LDA: 20 changes are off by 23%, 24% and 26% of their mean size (mark 50%); the sign is right in 20, 20 and 20 of 20 (mark 80%). That passes. Scored again afterwards, with each polar cell's own permittivity: 20 changes are off by 24%, 26% and 26% of their mean size; the sign is right in 20, 19 and 20 of 20.", "1/ε with doping or alloying, in rutile, perovskites and MgO, where Al in rutile has only a sign, in r²SCAN+rVV10, PBEsol and the LDA: 7 changes are off by 132%, 122% and 136% of their mean size (mark 50%); the sign is right in 8, 5 and 7 of 10 (mark 80%). That misses. Scored again afterwards, with each polar cell's own permittivity: 7 changes are off by 62%, 72% and 63% of their mean size; the sign is right in 8, 6 and 7 of 10.", "Whether a crystal, alloy or strained film is ferroelectric when cold, in r²SCAN+rVV10, PBEsol and the LDA: it's right in 17, 15 and 17 of 19 (mark 80%). That passes.", "SrTiO₃'s permittivity between ±1 MV/cm at room temperature, from a fit that is probably extrapolated, and which of two directions in rutile a field lowers more, in r²SCAN+rVV10, PBEsol and the LDA: 1 value is off by 39%, 54% and 17%, or with signs 39%, 54% and 17% (mark 30%); the sign is right in 1, 1 and 1 of 1 (mark 100%). That misses.", "Undoped oxides' soft modes at room temperature, in r²SCAN+rVV10, PBEsol and the LDA: 11 values are off by a mean 17%, 27% and 15%, or with signs −14%, −27% and −9% (mark 15%). That misses.", "Undoped oxides' lattice constants at room temperature, in r²SCAN+rVV10, PBEsol and the LDA: 12 values are off by a mean 0.2%, 0.3% and 1.2%, or with signs −0.2%, −0.3% and −1.2% (mark 0.5%). That passes.", "Undoped oxides' optical permittivity, which for the first method is PBEsol's on its structure, in r²SCAN+rVV10, PBEsol and the LDA: 7 values are off by a mean 15%, 16% and 15%, or with signs 15%, 16% and 15% (mark 10%). That misses.", "Undoped oxides' gaps, mostly optical ones, in HSE06, the dielectric-dependent hybrid, r²SCAN+rVV10, PBEsol and the LDA: 18 values are off by a mean 8%, 6%, 29%, 42% and 40%, or with signs −2.6%, 3.0%, −29%, −42% and −40% (mark 10%); 11 changes are off by 38%, 20%, 38%, 48% and 43% of their mean size (mark 50%); the sign is right in 10, 11, 10, 9 and 10 of 11 (mark 80%). That passes.", "Undoped CaTiO₃'s permittivity in r²SCAN+rVV10 is about 290 to 590 along its axes, against a measured 170 at room temperature (quoted by Železný and others).", "A ferroelectric cell's permittivity is that of one frozen domain. So a dopant or strain that makes it more polar can lower it here, and yet raise it at room temperature, by bringing the Curie point nearer. No such permittivity has a check against measurements.", "A finer k-mesh moved a soft mode's force constant by up to 0.1 eV/Å² in rutile, anatase and SrTiO₃, which is about 3% of a permittivity of 100, and 30% of one of 1,000. Equivalent axes can differ by as much. Four cases were repeated whole on finer meshes, which moved their gaps by under 1%.", "In the first 63 repeats in Quantum ESPRESSO, with other potentials, PBEsol's 1/ε differed by a median 3%. Soft crystals differed more: KTaO₃'s permittivity was about 330 here and 2,500 there, and BaO's 109 and 75.", "A doped cell is one arrangement, and not an average over them. So the arrangement, and the cell's shape, can decide the sign of a change, and of a trend with the share.", "The learned potential slightly favours polar forms. Of the first 135 cells that were searched again from another seed, two ended lower, by 1 and 4 meV per formula unit. "], "doubts": ["Some of these results are doubtful; see the notes after them."], "static_permittivity_along_a_b_c": {"r²SCAN+rVV10": [101, 82.3, 62.6], "PBEsol": [97.0, 67.9, 68.9], "LDA": [122, 76.4, 97.8]}, "mean_static_permittivity": {"r²SCAN+rVV10": 82.0, "PBEsol": 77.9, "LDA": 98.8}, "principal_static_permittivities": {"r²SCAN+rVV10": [62.3, 81.9, 102], "PBEsol": [66.7, 69.7, 97.5], "LDA": [75.2, 94.4, 127]}, "optical_permittivity_along_a_b_c": {"PBEsol on the r²SCAN+rVV10 structure": [6.06, 5.97, 5.91], "PBEsol": [6.05, 5.96, 5.93], "LDA": [6.19, 6.08, 6.08]}, "along a (the most polarisable axis in PBEsol)": {"static_permittivity's_numerical_range": {"r²SCAN+rVV10": [95.7, 107], "PBEsol": [92.1, 103], "LDA": [115, 131]}, "permittivity_between_fields_of_±1_MV_per_cm": {"r²SCAN+rVV10": 145, "PBEsol": 150, "LDA": 176}, "polarisation_gained_in_each_field_uC_per_cm2": {"r²SCAN+rVV10": [7.54, 17.88], "PBEsol": [6.8, 19.63], "LDA": [17.47, 13.55]}, "energy_stored_in_each_field_J_per_cm3": {"r²SCAN+rVV10": [3.7, 8.66], "PBEsol": [3.24, 8.94], "LDA": [8.96, 6.19]}}, "soft_mode_along_a_b_c_per_cm": {"r²SCAN+rVV10": [107, 100, 165], "PBEsol": [102, 134, 159], "LDA": [103, 114, 93]}, "its_share_of_the_ions'_permittivity": {"r²SCAN+rVV10": [0.19, 0.29, 0.16], "PBEsol": [0.14, 0.11, 0.12], "LDA": [0.32, 0.19, 0.11]}, "the_cell's_lowest_and_highest_optical_vibration_per_cm": {"PBEsol": [67, 771]}, "gap_eV": {"r²SCAN+rVV10": 2.41, "PBEsol": 2.07, "LDA": 1.89, "HSE06": 3.4, "dielectric-dependent hybrid": 3.45}, "dielectric-dependent_hybrid's_share_of_exact_exchange": 0.167, "space_group": {"r²SCAN+rVV10": "P1, with a polar distortion", "PBEsol": "P1, with a polar distortion", "LDA": "P1, with a polar distortion"}, "a_b_c_A": {"r²SCAN+rVV10": [3.872, 3.876, 3.876], "PBEsol": [3.87, 3.874, 3.866], "LDA": [3.828, 3.836, 3.823]}, "angles_deg": {"r²SCAN+rVV10": [90.4, 90.3, 89.0], "PBEsol": [90.4, 90.3, 88.8], "LDA": [90.4, 90.2, 88.7]}, "volume_per_formula_unit_A3": {"r²SCAN+rVV10": 58.17, "PBEsol": 57.93, "LDA": 56.13}, "mean_polar_shift_of_Ti_along_a_b_c_A": {"r²SCAN+rVV10": [0.0, -0.009, -0.06], "PBEsol": [0.004, -0.015, -0.057], "LDA": [-0.01, -0.016, -0.036]}, "polarisation_of_the_ions'_shifts_by_formal_charges_uC_per_cm2": {"r²SCAN+rVV10": 17.0, "PBEsol": 15.9, "LDA": 12.3}, "mean_angle_at_the_anions_that_join_octahedra_deg": {"r²SCAN+rVV10": 152.4, "PBEsol": 151.7, "LDA": 151.4}, "what_explains_them_in_r²SCAN+rVV10": {"by_element": {"Bi": {"mean_bond_A": 2.389, "shortest_bond_A": 2.255, "coordination": 6.1, "largest_shift_A": 0.4, "mean_PBEsol_born_charge_along_a_b_c_e": [4.96, 4.29, 4.29]}, "Ca": {"mean_bond_A": 2.459, "shortest_bond_A": 2.304, "coordination": 7.1, "largest_shift_A": 0.3, "mean_PBEsol_born_charge_along_a_b_c_e": [2.47, 2.59, 2.57]}, "Ti": {"mean_bond_A": 1.952, "shortest_bond_A": 1.874, "coordination": 5.7, "largest_shift_A": 0.17, "mean_PBEsol_born_charge_along_a_b_c_e": [6.45, 6.24, 6.17]}, "Sc": {"mean_bond_A": 2.07, "shortest_bond_A": 2.017, "coordination": 5.9, "largest_shift_A": 0.12, "mean_PBEsol_born_charge_along_a_b_c_e": [3.99, 4.58, 4.53]}, "O": {"largest_shift_A": 0.66, "mean_PBEsol_born_charge_along_a_b_c_e": [-2.98, -2.95, -2.92]}}, "framework's_bonds": {"ideal": 48, "lost": 0, "new": 0}, "valence_edge": {"over_the_mean_potential_at_the_oxygen_cores_eV": 122.37, "elements'_shares": {"O": 0.8, "Bi": 0.17}}, "conduction_edge": {"over_the_mean_potential_at_the_oxygen_cores_eV": 124.79, "elements'_shares": {"Ti": 0.92, "O": 0.06}}}, "changes": {"from": "perovskite CaTiO₃, stress-free", "1000 over the mean static permittivity": {"r²SCAN+rVV10": 10.2, "PBEsol": 12.6, "LDA": 4.9, "methods_agree_on_the_sign": "yes", "note": "In PBEsol this change is only an estimate, since a direction in the cell that it's compared with is too flat to resolve. With a force constant of 0.02 eV/Å² there, 1000 over that cell's permittivity is 0.2, but it could be from 0 to 0.9."}, "the permittivity between fields of ±1 MV/cm along the most polarisable axis": {"r²SCAN+rVV10": -46.0, "PBEsol": -58.0, "LDA": 27.0, "methods_agree_on_the_sign": "no"}, "the gap, in eV": {"r²SCAN+rVV10": -0.43, "PBEsol": -0.36, "LDA": -0.53, "HSE06": -0.57, "dielectric-dependent hybrid": -0.41, "methods_agree_on_the_sign": "yes"}}, "r²SCAN+rVV10_structure": {"cell_A": [[7.744, 0.071, -0.02], [0.07, 7.753, -0.029], [-0.02, -0.029, 7.752]], "fractional_positions": {"Bi": "0.0196 0.0364 0.9776; 0.5247 0.0282 0.9749", "Ca": "0.9853 0.9657 0.4919; 0.0295 0.5228 0.0038; 0.9749 0.4913 0.4824; 0.4832 0.9737 0.4905; 0.5160 0.5233 0.0022; 0.4803 0.4960 0.4798", "Ti": "0.2410 0.2478 0.2604; 0.2529 0.7483 0.2428; 0.2539 0.7448 0.7433; 0.7395 0.2537 0.2617; 0.7544 0.7531 0.2388; 0.7555 0.7365 0.7382", "Sc": "0.2502 0.2585 0.7434; 0.7509 0.2547 0.7410", "O": "0.2927 0.2041 0.0129; 0.0071 0.2916 0.2064; 0.2204 0.0057 0.3015; 0.2218 0.3195 0.4923; 0.9988 0.2896 0.8211; 0.1798 0.9917 0.7261; 0.2111 0.7837 0.0044; 0.0006 0.7144 0.2814; 0.2894 0.5073 0.2093; 0.2808 0.7262 0.5025; 0.9947 0.6908 0.7189; 0.2959 0.5127 0.7985; 0.6881 0.2696 0.0118; 0.5059 0.2212 0.3117; 0.7831 0.9948 0.2192; 0.8216 0.2204 0.4911; 0.4999 0.1712 0.7191; 0.7958 0.9852 0.7954; 0.7685 0.6957 0.0023; 0.5000 0.7761 0.2309; 0.7193 0.4978 0.2913; 0.7307 0.7913 0.5014; 0.4941 0.7978 0.7733; 0.6882 0.5067 0.7042"}}, "notes_on_the_results": {"doubts": ["In PBEsol and the LDA a field of 1 MV/cm seems to switch the cell to another polarisation or form, which may even lie slightly lower, so the permittivity between the fields includes that jump, and may not be reversible.", "In r²SCAN+rVV10 a field of 1 MV/cm polarises it over 50% more than its static permittivity would, so it's probably driven into or near another form, and may not come back.", "In r²SCAN+rVV10, PBEsol and the LDA the cell is polar, so its permittivity may be a frozen ferroelectric's, and far from that at room temperature."]}, "run_times": ["a search with the learned potential PET-MAD, 3 runs (20 to 40 atoms): 93 to 175 s each on 16 vCPUs (AMD EPYC, Intel Xeon).", "PBEsol relaxation in VASP, 16 runs (40 atoms): 212 to 2,483 s each on 32 vCPUs (AMD EPYC, Intel Xeon).", "PBEsol forces on displaced atoms in VASP, 13 runs (40 atoms): 1,298 to 2,636 s each on 32 vCPUs (AMD EPYC, Intel Xeon).", "r²SCAN+rVV10 relaxation in VASP (40 atoms): 1,293 s on 32 vCPUs (AMD EPYC).", "PBEsol permittivity and Born charges by perturbation theory in VASP, 2 runs (40 atoms): 2,320 to 3,297 s each on 32 vCPUs (AMD EPYC).", "r²SCAN+rVV10 forces on displaced atoms in VASP, 8 runs (40 atoms): 822 to 1,385 s each on 32 vCPUs (AMD EPYC, Intel Xeon).", "LDA relaxation in VASP (40 atoms): 477 s on 32 vCPUs (AMD EPYC).", "LDA forces on displaced atoms in VASP, 3 runs (40 atoms): 1,429 to 2,059 s each on 32 vCPUs (AMD EPYC).", "r²SCAN+rVV10 relaxation under constant forces in VASP, 6 runs (40 atoms): 875 to 1,982 s each on 32 vCPUs (AMD EPYC, Intel Xeon).", "PBEsol relaxation under constant forces in VASP, 2 runs (40 atoms): 533 to 1,110 s each on 32 vCPUs (AMD EPYC).", "LDA permittivity and Born charges by perturbation theory in VASP (40 atoms): 2,488 s on 32 vCPUs (AMD EPYC).", "LDA relaxation under constant forces in VASP, 2 runs (40 atoms): 732 to 833 s each on 32 vCPUs (AMD EPYC, Intel Xeon).", "r²SCAN+rVV10 levels on a fine mesh in VASP (40 atoms): 843 s on 32 vCPUs (AMD EPYC).", "PBEsol levels on a fine mesh in VASP, 2 runs (40 atoms): 338 to 601 s each on 32 vCPUs (AMD EPYC, Intel Xeon).", "LDA levels on a fine mesh in VASP (40 atoms): 640 s on 32 vCPUs (AMD EPYC).", "HSE06 single point in VASP, 3 runs (20 to 40 atoms): 455 to 968 s each on 32 vCPUs (AMD EPYC, Intel Xeon).", "dielectric-dependent hybrid single point in VASP (40 atoms): 1,062 s on 32 vCPUs (AMD EPYC).", "PBEsol relaxation in VASP, 7 runs (20 atoms): 103 to 335 s each on 16 vCPUs (AMD EPYC, Intel Xeon).", "PBEsol forces on displaced atoms in VASP, 6 runs (20 atoms): 582 to 1,398 s each on 16 vCPUs (AMD EPYC, Intel Xeon).", "r²SCAN+rVV10 relaxation in VASP, 4 runs (20 atoms): 630 to 1,327 s each on 16 vCPUs (AMD EPYC, Intel Xeon).", "PBEsol permittivity and Born charges by perturbation theory in VASP, 3 runs (20 atoms): 872 to 1,211 s each on 16 vCPUs (AMD EPYC).", "r²SCAN+rVV10 forces on displaced atoms in VASP, 5 runs (20 atoms): 498 to 1,066 s each on 16 vCPUs (AMD EPYC, Intel Xeon).", "LDA relaxation in VASP, 5 runs (20 atoms): 139 to 851 s each on 16 vCPUs (AMD EPYC, Intel Xeon).", "LDA forces on displaced atoms in VASP, 5 runs (20 atoms): 151 to 638 s each on 16 vCPUs (AMD EPYC).", "PBEsol levels on a fine mesh in VASP, 2 runs (20 atoms): 107 to 255 s each on 16 vCPUs (AMD EPYC, Intel Xeon)."]}